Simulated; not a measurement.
{"formula": "MnSiO3", "space_group": "P2_1/c", "property": "the elastic constants, and the bulk, shear and Young's moduli", "method": {"name": "small strains, starting from the crystal as relaxed in r²SCAN+D3", "program": "our DFT code", "run_in": "r²SCAN+D3", "as_run": ["Our DFT code strained the relaxed crystal, in r²SCAN+D3."], "by_quantity": ["bulk modulus: r²SCAN+D3, Hill's mean"], "in_general": "The cell is strained slightly along each independent direction, its atoms are relaxed, and the elastic constants are read from the stresses, in the ground state's own method and magnetic order. The moduli are Hill's means for a dense polycrystal at 0 K. They say how a perfect crystal gives at first, and nothing of when it yields or breaks. Our DFT code, VASP or ABINIT gives the forces and stresses, and our own scripts fit the constants to them. Outside our DFT code they also relax the atoms, and they correct VASP's stress for its cutoff."}, "notes": ["Our DFT code strained the relaxed crystal, in r²SCAN+D3."], "caution": "Some of these results are doubtful; see the notes after them.", "structure": {"cell": {"a": 9.564, "b": 9.177, "c": 5.276, "beta": 103.05}, "sites": [["Mn", "4e", 0.247, 0.0104, 0.4759], ["Mn", "4e", 0.2491, 0.6484, 0.482], ["Si", "4e", 0.0525, 0.1658, 0.8057], ["Si", "4e", 0.455, 0.1625, 0.2418], ["O", "4e", 0.1037, 0.2083, 0.1185], ["O", "4e", 0.1213, 0.6605, 0.7664], ["O", "4e", 0.1308, 0.0185, 0.7525], ["O", "4e", 0.3715, 0.6625, 0.1927], ["O", "4e", 0.3813, 0.0049, 0.2196], ["O", "4e", 0.3951, 0.2411, 0.478]], "relaxed_in": "r²SCAN+D3", "starting_structure": "a measured one from the Crystallography Open Database"}, "values": {"bulk_modulus_in_GPa": 88, "shear_modulus_in_GPa": 49, "Young's_modulus_in_GPa": 123}, "notes_on_the_results": {"notes": ["Elastic constants in GPa (atoms relaxed under strains of about 1%, x along a and y in the plane of a and b): C₁₁ = 209, C₁₂ = 93.5, C₁₃ = 81.5, C₂₂ = 129, C₂₃ = 43.3, C₃₃ = 127, C₄₄ = 55.8, C₅₅ = 67.0, C₆₆ = 54.8, C₁₅ = −22.2, C₂₅ = −13.8, C₃₅ = −37.5, C₄₆ = −4.8.", "A polycrystal, by Hill's mean: bulk modulus 87.7 GPa, shear modulus 48.7 GPa, Young's modulus 123 GPa, Poisson's ratio 0.27."], "on_the_method": {"caveats": ["D3's coefficients change steeply with this crystal's size, which may have given it a false cell, energy, modulus or magnetic order."]}}, "run_times": {"this_calculation": ["Our DFT code, r²SCAN+D3 relaxation in a fixed cell for the elastic constants, 9 runs (40 atoms, 54 k-points, spin-polarised): from 37 s (1 step) to 4.5 min (6 steps) on 16 vCPUs, summing to 22 min."]}}